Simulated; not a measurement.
{"formula": "Ca2FeSn2", "space_group": "C2/m", "property": "Mössbauer parameters", "of": {"nucleus": "119Sn"}, "method": {"name": "r²SCAN", "program": "dft", "known_error": "In our tests its isomer shifts missed 27 measured ones by 0.12 mm/s on average, and its splittings were typically a quarter off, and too large for tin(II)."}, "notes": ["The parameters are for atoms at rest. Velocities are for the γ ray of 23.87 keV. The splitting has the sign of eQVzz, for the excited level's tabulated quadrupole moment Q of −132 mb (Stone, IAEA, INDC(NDS)-0833, 2021). A site's number counts its element's sites in the structure's order.", "The hyperfine field rests on the calculated magnetic order, leaves out its orbital and dipolar parts, and isn't given as a value. At Sb in Pd₂MnSb it was 15% too large (Phys. Rev. C 13, OSTI 7362589).", "The isomer shift is against CaSnO₃ or SnO₂, from the density at the nucleus by a straight line that is fitted to the measured shifts of 27 sites. How well it ranks similar crystals hasn't been tested.", "Spin–orbit coupling is left out, which can move the gradients at and beside Sn. In our tests it moved some heavy elements' by next to nothing, and Bi's in Bi₂Se₃ by over half.", "The gradients are those of the magnetic state, whose order, uneven filling of the orbitals or slight distortion can give a site a gradient or an asymmetry that the structure's symmetry forbids.", "Where the asymmetry is near 1, the signs and Vzz's axis say little.", "The remaining notes are on the crystal's structure and ground state.", "r²SCAN puts the magnetic metals Cr, Fe and Co too low in energy beside many of their compounds, so one that has been made can seem unstable, most of all where that element is among its competing phases.", "A non-collinear magnetic order, of which none was calculated, may be lower.", "r²SCAN can give a metal moments that are too large, or that the real one lacks, and can choose the wrong order."], "caution": "The crystal's structure or ground state is in some doubt; see the notes after the results.", "structure": {"cell": {"a": 11.369, "b": 4.691, "c": 11.091, "beta": 118.74}, "sites": [["Ca", "4i", 0.002, 0, 0.3333], ["Ca", "4i", 0.1825, 0, 0.1037], ["Fe", "4i", 0.2795, 0, 0.6387], ["Sn", "4i", 0.345, 0, 0.4299], ["Sn", "4i", 0.4851, 0, 0.1257]], "relaxed_in": "r²SCAN", "starting_structure": "a guess, made by putting other elements into a known structure and scaling its cell"}, "values": {"sites": {"Sn1": {"isomer_shift_mm_per_s": 1.86, "quadrupole_splitting_mm_per_s": -1.55, "Vzz_1e21_V_per_m2": 16.8, "asymmetry": 0.84, "Vzz_axis": "at 63° to its shortest bond (to Fe)", "contact_hyperfine_field_T": null}, "Sn2": {"isomer_shift_mm_per_s": 1.88, "quadrupole_splitting_mm_per_s": -1.55, "Vzz_1e21_V_per_m2": 18.7, "asymmetry": 0.17, "Vzz_axis": "towards a neighbouring Sn", "contact_hyperfine_field_T": null}}, "mean_isomer_shift_mm_per_s": 1.87}, "ground_state": {"method": "r²SCAN", "program": "dft", "energy_above_hull_meV_per_atom": 149, "magnetic_order": "antiferromagnetic"}, "notes_on_the_results": {"notes": ["At Sn1 the calculation gives a contact hyperfine field of size 3.3 T.", "At Sn2 the calculation gives a contact hyperfine field of size 0.6 T.", "By Löwdin's projections, Sn1's valence shell holds 1.48 s and 3.36 p electrons, of which the p orbital along the axis of Vzz holds 0.95 electrons, and the two across it 1.20 each on average; Sn2's valence shell holds 1.44 s and 3.42 p electrons, of which the p orbital along the axis of Vzz holds 0.91 electrons, and the two across it 1.25 each on average. These counts move charge from anions to cations, so they compare only between sites with like neighbours, and to about 0.03 electron. In our tests such counts followed large changes of a gradient, but not always those of about 10%. In a few test crystals an s electron was worth about +3.6 mm/s of shift, and a p electron −0.4.", "The remaining notes are on the crystal's structure and ground state.", "In its magnetic order, a distortion strains the crystal by up to 0.3% and shifts atoms by up to 0.02 Å, which is averaged out in the structure that is given."]}, "run_times": {"this_property": ["r²SCAN single point with electric field gradients, 2 runs (20 atoms, spin-polarised): 2.7 min (192 k-points) and 5.2 min (396 k-points) on 16 vCPUs (AMD EPYC).", "r²SCAN single point (20 atoms, 192 k-points, spin-polarised): 4.0 min on 16 vCPUs (AMD EPYC).", "Together these used 3.2 vCPU-hours."]}}